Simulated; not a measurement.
{"formula": "LaY2Sb3", "space_group": "P-3m1", "property": "Bader charges", "method": {"name": "r²SCAN+rVV10, with Bader's analysis of the density", "program": "our DFT code", "known_error": "In our tests on over 100 crystals, our DFT code's and VASP's mean charges of an element differed by 0.01 e in the median, and by about 0.3 e at most, in perchlorates, where our DFT code's match a calculation with all the electrons."}, "notes": ["Sites are numbered by element in the order of the structure's list, and are given only where an element's atoms differ by 0.05 e or more.", "A Bader charge is not an oxidation state: in a salt it's usually smaller, and in an alloy it also counts how the atoms share the space.", "Our own script averages the atoms' charges, and gives any maximum of the density on a bond between two like atoms of a non-metal or metalloid to those atoms.", "Electrons between the atoms, as in an electride, count as an atom's unless the density has a maximum there.", "The values leave out spin–orbit coupling."], "values": {"mean_charges_e": {"La": 1.58, "Y": 1.75, "Sb": -1.69}, "charges_of_unlike_sites_e": {"Sb1": -1.75, "Sb2": -1.66}, "mean_basin_volumes_Å3": {"La": 23.9, "Y": 17.1, "Sb": 43.1}}, "structure": {"cell": {"a": 4.455, "c": 10.909}, "sites": [["La", "1a", 0, 0, 0], ["Y", "2d", "1/3", "2/3", 0.3393], ["Sb", "1b", 0, 0, 0.5], ["Sb", "2d", "1/3", "2/3", 0.8213]], "relaxed_in": "r²SCAN+rVV10", "starting_structure": "a calculated one from the Open Quantum Materials Database"}, "ground_state": {"method": "r²SCAN+rVV10", "program": "our DFT code", "energy_above_hull_meV_per_atom": 7, "magnetic_order": "none"}, "run_times": {"this_property": ["Our DFT code, r²SCAN+rVV10 single point with Bader charges (6 atoms, 605 k-points): 22 s on 4 vCPUs (AMD EPYC)."]}}